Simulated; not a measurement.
{"formula": "BaNi(CO3)2", "space_group": "R-3", "property": "relaxed structure and formation energy", "method": {"name": "r²SCAN+U (U = 2.4 eV on Ni)", "program": "dft", "known_error": "On oxides and halides with a U in our tests, it missed measured formation enthalpies by 0.03 eV per atom and volumes by 1% on average. Its competing phases and elements may have used any of our builds. Put on one zero, their energies agreed within 0.13 meV per atom in nine of ten, but about one magnetic run in fifty ended in another state."}, "notes": ["The hull is built from a list of measured and predicted phases of these elements, in the same method. Most of those were relaxed by a learned potential and then loosely by DFT, which in a few left the potential's cell as it was.", "The energies of the metals with a U, and of O₂, F₂ and Cl₂, each have a shift that is fitted to measured formation enthalpies.", "The formation energy is relative to bcc Ba, Ni's fitted energy, graphite and O₂'s fitted energy.", "Our list of phases has no other structure of this formula, so none was compared.", "Its gap is called direct or indirect in the zone of the magnetic cell, which is twice as large as the crystal's primitive cell and folds its bands.", "In our tests on oxides of divalent Mn or Ni, the gap in r²SCAN with a U was mostly too narrow, by up to 1.8 eV.", "r²SCAN+U can choose the wrong magnetic order, or give one to a crystal that really has none."], "structure": {"cell": {"a": 4.982, "c": 17.132}, "sites": [["Ba", "3a", 0, 0, 0], ["Ni", "3b", 0, 0, 0.5], ["C", "6c", 0, 0, 0.2353], ["O", "18f", 0.0791, 0.2883, 0.238]], "relaxed_in": "r²SCAN+U (U = 2.4 eV on Ni)", "before_relaxation": {"source": "a guess, made by putting other elements into a known structure and scaling its cell", "space_group": "R-3", "cell": {"a": 5.018, "c": 16.675}, "sites": [["Ba", "3a", 0, 0, 0], ["Ni", "3b", 0, 0, 0.5], ["C", "6c", 0, 0, 0.2414], ["O", "18f", 0.0293, 0.2816, 0.243]]}}, "values": {"formation_energy_eV_per_atom": -1.989, "energy_above_hull_meV_per_atom": 34, "band_gap_eV": 3.95, "gap_is_direct": false, "least_direct_gap_eV": 3.97, "density_g_per_cm3": 4.27, "volume_Å3_per_atom": 12.28, "magnetic_order": "antiferromagnetic", "kind_of_order_is_decided_in_this_method": true, "net_moment_μB_per_formula_unit": 0.0, "dimensions_of_bonding": 3, "is_polar": false, "nearest_neighbours_Å": {"C–O": 1.29, "Ni–O": 2.06, "Ba–O": 2.72}, "neighbours": {"Ba": "6 O at 2.72 Å [BaO₆ octahedron; 6 more O at 3.26 Å]", "Ni": "6 O at 2.06 Å [NiO₆ octahedron]", "C": "3 O at 1.29 Å", "O": "1 C at 1.29 Å, 1 Ni at 2.06 Å (C–O–Ni 135°) and 1 Ba at 2.72 Å"}, "lowest_mixture_of_other_formulas": [{"formula": "BaCO3", "space_group": "Pnma", "share_of_atoms": 0.5, "formation_energy_eV_per_atom": -2.539, "structure_is_from": "the Materials Project"}, {"formula": "NiCO3", "space_group": "R-3c", "share_of_atoms": 0.5, "formation_energy_eV_per_atom": -1.506, "structure_is_from": "the Materials Project"}], "energy_above_that_mixture_meV_per_atom": 34}, "notes_on_the_results": {"notes": ["DFT reaches this structure both by itself and after a learned potential has taken the relaxation's first steps. No distortion of lower symmetry was looked for, except any that an order of spins or orbitals brings, so the crystal may be unstable against one.", "Through its 6 O, Ba shares corners with 6 Ni and 6 C. Through its 6 O, Ni shares corners with 6 Ba and 6 C. Through its 3 O, C shares corners with 3 Ba and 3 Ni.", "Occupations of the d shells' natural orbitals, out of 1 for each spin, with U = 2.4 eV on Ni: Ni, majority 1.00 × 3, 0.99 × 2 and minority 1.00 × 3, 0.12 × 2."]}, "run_times": {"relaxation_and_ground_state": ["The learned potential PET-OMat, first guess at the structure, which DFT may not use (10 atoms): 9 s on 4 vCPUs (AMD EPYC).", "r²SCAN+U single point, 9 runs: from 6 s (10 atoms, 81 k-points, light settings) to 21 s (10 atoms, 320 k-points, spin-polarised) on 4 vCPUs (AMD EPYC), summing to 97 s.", "r²SCAN+U single point, 4 runs (spin-polarised): from 9 s (20 atoms, 54 k-points, light settings) to 30 s (20 atoms, 200 k-points) on 16 vCPUs (AMD EPYC), summing to 57 s.", "r²SCAN+U relaxation (10 atoms, 81 k-points, spin-polarised, 6 steps): 9 s on 16 vCPUs (AMD EPYC).", "r²SCAN+U relaxation (10 atoms, 4×4×4 k-mesh, spin-polarised, 6 steps): 16 s on 4 vCPUs (AMD EPYC).", "r²SCAN+U single point with band energies, 3 runs (20 atoms, 200 k-points, spin-polarised): from 28 s (bands at 45 k-points) to 41 s (bands at 176 k-points) on 16 vCPUs (AMD EPYC), summing to 1.7 min.", "Together these used 53 vCPU-minutes."]}}